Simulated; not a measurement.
{"formula": "TiWNi6", "space_group": "P-6m2", "property": "plasma frequency and Fermi velocity", "method": {"name": "r²SCAN", "program": "The DFT code and BoltzTraP2 26.3.1", "known_error": "In our tests on 28 metals, its plasma frequencies missed the measured ones by 13% in the median and were mostly too high, most of all in the magnets Fe and FeSn, at 1.7 and 2.6 times the measured."}, "notes": ["BoltzTraP2 interpolated the bands from 444 irreducible k-points. The sums over the Fermi surface are at 300 K, without spin–orbit coupling. The plasma frequency is Drude's, unscreened. All electrons are taken to have one mean free path λ, which isn't calculated. Correlations that make electrons heavier are left out."], "values": {"plasma_frequency_eV": 3.16, "rms_fermi_velocity_1e5_m_per_s": 3.4, "resistivity_times_mean_free_path_1e-16_ohm_m2": 17.9, "lowest_plasma_frequency_eV": 3.15, "highest_plasma_frequency_eV": 3.17, "resistivity_times_mean_free_path_along_best_axis_1e-16_ohm_m2": 16.7, "resistivity_times_mean_free_path_along_worst_axis_1e-16_ohm_m2": 18.6}, "structure": {"cell": {"a": 5.02, "c": 4.214}, "sites": [["Ti", "1a", 0, 0, 0], ["W", "1d", "1/3", "2/3", 0.5], ["Ni", "3j", 0.501, 0.499, 0], ["Ni", "3k", 0.8299, 0.1701, 0.5]], "relaxed_in": "r²SCAN", "starting_structure": "a calculated one, made by putting other elements into a structure from the Materials Project or the Crystallography Open Database and relaxing it with the learned potential PET-OMat"}, "ground_state": {"method": "r²SCAN", "program": "dft", "energy_above_hull_meV_per_atom": 23, "magnetic_order": "none"}, "notes_on_the_results": {"notes": ["The plasma frequency is 3.17 eV in the ab plane and 3.15 along c, with a root mean square of 3.16. On their own k-mesh, these sums have 0.38 states per eV and atom at the Fermi level.", "The resistivity times λ is 18.6 × 10⁻¹⁶ Ω m² in the ab plane and 16.7 along c, with a harmonic mean of 17.9."]}, "run_times": {"this_property": ["r²SCAN single point with band energies, 2 runs (8 atoms, 640 k-points): 16 s (bands at 72 k-points) and 26 s (bands at 189 k-points) on 4 vCPUs (AMD EPYC).", "r²SCAN single point with band energies, 3 runs (8 atoms, 640 k-points): from 13 s (bands at 320 k-points) to 16 s (bands at 444 k-points) on 16 vCPUs (AMD EPYC), summing to 43 s.", "BoltzTraP2, band interpolation and Boltzmann transport, 3 runs (8 atoms, 6 bands): from 6 s (72 irreducible k-points) to 6 s (444 irreducible k-points) on 4 vCPUs, summing to 18 s.", "Together these used 15 vCPU-minutes."]}}